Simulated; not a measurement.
{"material": "amorphous SiO₂/largely crystalline HfO₂ with an oxide layer of 50% Gd and 50% Tm", "family": "dipole layers between amorphous silica and largely crystalline hafnia", "design": {"dopant": "Tm", "codopant": "Gd", "share": 50}, "added_cations_1e14_per_cm2": {"Gd": 3.63, "Tm": 3.63}, "method": "Learned potentials made this structure. NEP89 quenched the two films, and PET-MAD relaxed them, and then, with every mass set to 25 u, melted the middle of the stack at 5000 K, held it at 3200 K for 4.5 ps, cooled it to 1400 K in 9 ps and then to 100 K, and relaxed it. r²SCAN in VASP at 420 eV (PAW, Γ point, dipole correction) then relaxed it for up to 12 steps, towards 0.12 eV/Å. Atoms tagged 0 stayed where the potentials put them, and those tagged 2 moved as one body. A threshold shift is the vacuum step of a blank, which is the same stack with a layer of HfO₂, less this stack's. The learned potential is poor for open 4f shells, so it melted Y in place of Gd, and only the DFT relaxation tells the two apart. There Gd is trivalent, with its 4f electrons held in the core, so their levels are left out of the gap. The learned potential is poor for open 4f shells, so it melted Lu in place of Tm, and only the DFT relaxation tells the two apart. There Tm is trivalent, with its 4f electrons held in the core, so their levels are left out of the gap. Our DFT code has no PAW file of Eu, Gd or Yb with 4f in the core, so VASP calculated these cells. The undoped ones are our DFT code's.", "check_against_measurements": "This method missed its check: for six elements, differences between mean shifts were 0.32 V off, where 0.25 was allowed and predicting no change gives 0.44. That supports a large change's direction, and not its size. The other quantities are unchecked. Measured with Gd alone, in other stacks: about −0.35 V from a cap of unknown dose, though +0.11 V without the gate's silicon overlayer (Caraveo-Frescas et al., Applied Physics Letters, 2012). No measured shift was compared for Tm.", "limits": "There is no silicon channel, gate metal or fixed charge, and the layer was put at the interface by hand. The potentials have no explicit long-range electrostatics. PET-MAD's energies favour large dipoles more than r²SCAN's do, so it probably exaggerates differences between layers. The slab's free faces can set its gap. The melt's height is fixed by an assumed volume for each oxide, which the added thickness mostly repeats.", "note": "This is one small glass. Its step scatters from glass to glass by 0.6 to 1.2 V, depending on the layer, so only the mean of many is a prediction. A state's shares are of its weight inside VASP's PAW spheres, and another division would give other shares.", "caution": "Some of these results are doubtful; see the notes after them.", "zero_of_the_shifts": "The blank only adds HfO₂ to HfO₂, which should shift nothing, yet its vacuum step lies 0.26 ± 0.05 V from that of the stack with no layer, for an unknown cause. So the zero of these shifts is unsure by about that much, and those from the blank were mostly more negative than the measured ones.", "threshold_shift_of_all_cells_V": {"mean": -0.281, "standard_error": 0.082, "cells": 128, "mean_from_the_stack_with_no_layer": -0.016}, "r2SCAN": {"vacuum_step_hafnia_less_silica_eV": -1.268, "slab_gap_eV": 4.187, "highest_filled_state_shares": {"Si": 0.0, "O": 0.91, "Hf": 0.03, "Tm": 0.01, "Gd": 0.05}, "lowest_empty_state_shares": {"Si": 0.0, "O": 0.14, "Hf": 0.86, "Tm": 0.0, "Gd": 0.0}, "threshold_shift_V": -0.564, "largest_force_left_eV_per_angstrom": 0.313, "dopants": {"Gd": {"effective_coordination_number": 5.18, "oxygen_bond_angstrom": 2.298, "share_of_its_oxygens_on_Si": 0.47, "share_of_its_oxygens_on_Hf": 0.42}, "Tm": {"effective_coordination_number": 5.37, "oxygen_bond_angstrom": 2.215, "share_of_its_oxygens_on_Si": 0.45, "share_of_its_oxygens_on_Hf": 0.45}}, "Si_O_Si_bridges": 42, "oxygens_on_one_Si": 12, "O_O_bonds": 0}, "structure_from_the_learned_potentials": {"cell_angstrom": [10.5, 10.5, 29.0], "elements": "Si O O O O Si O Si O O O O O O O O Si O O O O Si Si O Si Si Si Si O O O O O O O O O Si O O O Si Si O O O Si O Si Si Si Si O O Si O O O O O O O Si Si O O Si Si O Si O O Hf O O O Hf O O Hf O Hf Hf Hf O O O Hf Hf Hf O O O O O O O O O O O Hf O Hf Hf O O O Hf Hf O Hf O Hf O O O O O Hf Hf O O O O O Hf O O O O Hf Hf O Hf O O O O O O O Hf Hf O O O Tm O Tm O Tm O Tm O O O Gd Gd O Gd Gd O O", "tags": "11111001100110100000000001110111011111111100100110011011011010110000000121211111112121121212121212212222112111111121222221222111221221112222122211111111111111111111", "positions_angstrom": [[1.687, 9.677, 11.295], [4.6, 3.215, 11.736], [6.486, 8.02, 12.178], [2.688, 10.433, 12.294], [4.037, 0.123, 10.162], [8.188, 0.898, 6.708], [1.486, 5.811, 5.059], [3.042, 2.196, 14.74], [2.671, 6.332, 8.904], [5.612, 6.841, 7.056], [10.018, 4.666, 8.318], [9.029, 3.681, 10.391], [0.602, 5.041, 12.838], [2.063, 1.444, 7.679], [8.346, 9.255, 10.552], [3.98, 1.221, 5.73], [5.26, 0.381, 6.301], [0.76, 6.857, 7.374], [5.217, 0.581, 7.902], [10.128, 4.132, 5.812], [8.543, 2.496, 7.035], [6.962, 6.324, 7.854], [1.515, 7.2, 5.968], [6.756, 0.891, 5.896], [4.861, 9.972, 9.01], [3.136, 7.226, 10.06], [0.15, 3.363, 10.036], [7.372, 9.39, 11.928], [9.312, 0.175, 5.734], [2.444, 3.131, 13.525], [8.895, 6.011, 11.496], [2.134, 8.212, 10.764], [3.102, 7.544, 6.182], [9.994, 7.31, 13.578], [6.488, 0.243, 12.109], [0.428, 9.342, 12.239], [6.185, 9.283, 9.545], [5.093, 7.246, 12.54], [1.296, 10.461, 9.976], [0.107, 1.999, 9.089], [7.083, 5.537, 9.366], [5.61, 4.116, 12.565], [1.259, 4.335, 5.773], [4.125, 8.691, 8.317], [1.132, 4.66, 9.792], [7.865, 5.227, 6.989], [2.407, 1.551, 6.049], [5.288, 5.673, 12.985], [9.676, 5.862, 12.948], [0.943, 5.465, 8.196], [9.067, 4.085, 7.068], [7.705, 9.163, 9.046], [6.19, 3.233, 13.825], [0.387, 9.993, 7.598], [9.956, 8.932, 13.466], [0.117, 9.643, 14.765], [1.448, 0.438, 5.353], [10.411, 2.802, 14.062], [4.384, 7.067, 11.03], [7.754, 7.709, 8.287], [0.651, 2.774, 11.522], [8.077, 10.421, 8.053], [8.002, 4.953, 10.6], [0.956, 3.438, 12.976], [0.643, 8.482, 5.416], [5.111, 9.277, 5.977], [0.287, 9.986, 5.975], [4.492, 8.036, 6.86], [2.027, 2.975, 5.315], [0.948, 0.635, 8.6], [1.867, 4.512, 7.276], [4.335, 8.042, 13.738], [8.454, 9.716, 22.402], [8.763, 4.852, 18.133], [4.574, 9.709, 23.889], [5.886, 7.925, 18.137], [10.066, 0.861, 19.618], [9.279, 2.881, 16.685], [8.476, 7.987, 18.312], [2.184, 6.05, 17.761], [6.38, 9.974, 16.538], [4.592, 7.933, 19.784], [0.62, 0.954, 23.499], [2.176, 2.644, 18.632], [7.339, 0.967, 22.119], [0.975, 4.223, 18.024], [0.635, 6.394, 19.372], [5.871, 0.962, 23.513], [7.233, 6.292, 18.498], [3.212, 6.2, 22.408], [3.551, 1.09, 18.291], [1.765, 9.702, 23.927], [6.452, 1.317, 18.89], [4.574, 6.203, 23.89], [3.416, 6.132, 20.304], [1.766, 6.199, 23.927], [0.924, 1.148, 17.966], [7.019, 6.215, 23.941], [1.769, 2.7, 23.926], [3.568, 4.311, 18.243], [4.624, 4.459, 21.925], [0.622, 7.952, 23.504], [4.62, 0.957, 21.927], [0.621, 4.452, 23.503], [5.086, 4.397, 16.717], [4.161, 1.093, 14.176], [4.577, 2.711, 23.882], [8.702, 6.166, 20.295], [7.785, 2.728, 18.062], [9.872, 7.954, 19.802], [6.42, 2.8, 16.542], [4.777, 0.836, 19.849], [3.758, 3.12, 15.824], [10.123, 4.539, 19.699], [9.867, 0.966, 21.915], [3.694, 2.728, 20.278], [9.871, 7.961, 21.92], [4.624, 7.952, 21.93], [9.824, 9.716, 23.873], [5.871, 4.462, 23.515], [8.457, 6.215, 22.408], [3.103, 7.794, 18.385], [7.342, 7.964, 22.122], [7.02, 2.713, 23.935], [7.017, 9.713, 23.932], [0.587, 9.523, 19.402], [4.7, 4.628, 19.932], [6.201, 4.222, 18.615], [2.093, 0.952, 22.111], [9.825, 6.21, 23.881], [8.763, 2.778, 19.974], [8.455, 2.716, 22.404], [3.21, 9.703, 22.41], [3.407, 9.723, 20.224], [7.209, 9.778, 18.37], [8.77, 0.712, 18.01], [9.869, 4.464, 21.919], [2.098, 7.95, 22.118], [7.342, 4.469, 22.124], [2.094, 4.451, 22.113], [0.817, 2.666, 20.078], [9.827, 2.712, 23.875], [5.873, 7.959, 23.517], [3.21, 2.704, 22.405], [7.012, 4.221, 11.664], [0.882, 6.354, 16.402], [6.514, 5.89, 16.599], [6.194, 1.191, 15.242], [3.818, 6.024, 16.409], [4.527, 1.124, 11.918], [8.691, 9.786, 20.265], [10.114, 1.205, 15.713], [5.886, 9.603, 19.924], [2.344, 9.83, 18.129], [3.271, 9.275, 16.238], [8.463, 9.406, 13.138], [8.814, 5.001, 14.03], [8.296, 2.876, 13.242], [2.434, 9.736, 14.39], [1.842, 1.238, 15.274], [9.838, 4.892, 16.139], [4.937, 7.889, 16.105], [8.198, 1.298, 14.638], [5.923, 6.298, 20.048]]}, "structure_after_r2SCAN": {"cell_angstrom": [10.5, 10.5, 29.0], "elements": "Si O O O O Si O Si O O O O O O O O Si O O O O Si Si O Si Si Si Si O O O O O O O O O Si O O O Si Si O O O Si O Si Si Si Si O O Si O O O O O O O Si Si O O Si Si O Si O O Hf O O O Hf O O Hf O Hf Hf Hf O O O Hf Hf Hf O O O O O O O O O O O Hf O Hf Hf O O O Hf Hf O Hf O Hf O O O O O Hf Hf O O O O O Hf O O O O Hf Hf O Hf O O O O O O O Hf Hf O O O Tm O Tm O Tm O Tm O O O Gd Gd O Gd Gd O O", "tags": "11111001100110100000000001110111011111111100100110011011011010110000000121211111112121121212121212212222112111111121222221222111221221112222122211111111111111111111", "positions_angstrom": [[1.546, 9.729, 11.327], [4.718, 3.188, 11.495], [6.381, 7.785, 11.984], [2.623, 10.397, 12.3], [4.043, 0.112, 10.167], [8.188, 0.898, 6.708], [1.486, 5.811, 5.059], [3.042, 1.932, 14.608], [2.298, 6.319, 9.088], [5.612, 6.841, 7.056], [10.018, 4.666, 8.318], [8.92, 3.564, 10.277], [0.876, 4.979, 12.69], [2.063, 1.444, 7.679], [8.299, 9.192, 10.584], [3.98, 1.221, 5.73], [5.26, 0.381, 6.301], [0.76, 6.857, 7.374], [5.217, 0.581, 7.902], [10.128, 4.132, 5.812], [8.543, 2.496, 7.035], [6.962, 6.324, 7.854], [1.515, 7.2, 5.968], [6.756, 0.891, 5.896], [4.861, 9.972, 9.01], [2.808, 7.083, 10.309], [0.053, 3.213, 10.084], [7.27, 9.176, 11.926], [9.312, 0.175, 5.734], [2.522, 2.75, 13.231], [9.16, 5.942, 11.246], [1.928, 8.143, 11.06], [3.102, 7.544, 6.182], [10.367, 7.306, 13.2], [6.379, -0.003, 12.277], [0.158, 9.668, 12.149], [6.191, 9.303, 9.548], [5.015, 7.038, 12.453], [1.404, 10.368, 9.896], [0.017, 1.863, 9.148], [7.076, 5.54, 9.337], [5.695, 4.016, 12.427], [1.259, 4.335, 5.773], [4.125, 8.691, 8.317], [1.13, 4.375, 9.831], [7.865, 5.227, 6.989], [2.407, 1.551, 6.049], [5.221, 5.5, 12.989], [9.945, 5.831, 12.705], [0.943, 5.465, 8.196], [9.067, 4.085, 7.068], [7.705, 9.159, 9.047], [6.316, 3.006, 13.562], [0.387, 9.993, 7.598], [9.897, 8.866, 13.36], [0.041, 9.435, 14.729], [1.448, 0.438, 5.353], [10.61, 2.973, 14.253], [4.175, 6.822, 11.028], [7.754, 7.709, 8.287], [0.285, 2.65, 11.68], [8.077, 10.421, 8.053], [8.062, 4.958, 10.502], [1.046, 3.36, 12.968], [0.643, 8.482, 5.416], [5.111, 9.277, 5.977], [0.287, 9.986, 5.975], [4.492, 8.036, 6.86], [2.027, 2.975, 5.315], [0.948, 0.635, 8.6], [1.867, 4.512, 7.276], [4.243, 7.885, 13.588], [8.384, 9.512, 22.1], [8.716, 4.661, 17.884], [4.503, 9.506, 23.586], [5.88, 7.732, 17.904], [9.978, 0.674, 19.352], [9.126, 2.678, 16.468], [8.444, 7.767, 18.035], [2.191, 5.856, 17.549], [6.519, 9.732, 16.242], [4.546, 7.732, 19.506], [0.549, 0.751, 23.197], [2.123, 2.464, 18.377], [7.269, 0.764, 21.817], [0.933, 4.035, 17.746], [0.55, 6.177, 19.125], [5.801, 0.758, 23.21], [7.204, 6.084, 18.243], [3.141, 5.997, 22.106], [3.478, 0.916, 18.029], [1.694, 9.499, 23.624], [6.401, 1.086, 18.634], [4.503, 6.0, 23.588], [3.348, 5.909, 20.022], [1.696, 5.996, 23.625], [0.847, 0.973, 17.728], [6.948, 6.012, 23.638], [1.698, 2.497, 23.624], [3.517, 4.099, 18.004], [4.553, 4.256, 21.623], [0.551, 7.749, 23.201], [4.549, 0.754, 21.625], [0.55, 4.249, 23.2], [5.036, 4.153, 16.481], [4.252, 0.935, 14.131], [4.506, 2.508, 23.58], [8.613, 5.978, 20.016], [7.663, 2.525, 17.801], [9.821, 7.746, 19.52], [6.286, 2.498, 16.265], [4.709, 0.636, 19.564], [3.535, 3.035, 15.647], [10.053, 4.342, 19.419], [9.796, 0.763, 21.613], [3.614, 2.526, 20.007], [9.801, 7.757, 21.618], [4.554, 7.748, 21.628], [9.754, 9.512, 23.571], [5.8, 4.259, 23.212], [8.386, 6.012, 22.106], [3.018, 7.598, 18.196], [7.271, 7.76, 21.82], [6.949, 2.51, 23.632], [6.946, 9.51, 23.63], [0.495, 9.332, 19.148], [4.642, 4.424, 19.657], [6.147, 3.985, 18.35], [2.022, 0.749, 21.809], [9.755, 6.007, 23.579], [8.683, 2.561, 19.698], [8.384, 2.513, 22.102], [3.139, 9.5, 22.107], [3.343, 9.539, 19.948], [7.181, 9.566, 18.126], [8.728, 0.499, 17.747], [9.798, 4.26, 21.617], [2.027, 7.747, 21.816], [7.271, 4.266, 21.822], [2.023, 4.248, 21.811], [0.744, 2.496, 19.801], [9.757, 2.508, 23.573], [5.802, 7.756, 23.215], [3.139, 2.5, 22.102], [7.1, 4.388, 11.658], [0.928, 6.232, 16.184], [6.483, 5.638, 16.361], [6.41, 0.882, 14.83], [3.83, 5.839, 16.242], [4.479, 1.114, 11.907], [8.602, 9.58, 19.978], [10.159, 1.028, 15.64], [5.794, 9.405, 19.638], [2.286, 9.636, 17.904], [3.346, 9.053, 16.09], [8.308, 8.98, 13.183], [8.997, 5.04, 13.76], [8.526, 2.854, 13.002], [2.385, 9.357, 14.287], [1.85, 0.955, 15.106], [9.926, 4.664, 15.889], [5.051, 7.671, 15.833], [8.448, 1.168, 14.276], [5.842, 6.082, 19.744]]}, "notes_on_the_results": {"known_limit": "Where our DFT code holds a lanthanide's 4f shell in the core, it uses pslibrary's PAW files with an added f projector. That projector was set by agreement with VASP, so a repeat in VASP isn't wholly independent. "}, "run_times": ["melt and quench of 2 cells with the learned potential PET-MAD, 64 runs (164 atoms): 3,252 to 5,712 s each on 4 vCPUs (AMD EPYC, Intel Xeon).", "r²SCAN relaxation in VASP, 128 runs (164 atoms): 1,380 to 11,804 s each on 16 vCPUs (AMD EPYC, Intel Xeon).", "HSE06 single point in VASP, 4 runs (164 atoms): 1,364 to 2,276 s each on 16 vCPUs (AMD EPYC)."]}